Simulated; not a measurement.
{"step": "Ir(MeCp)(chd)* → Ir(cyclo[C(CH2)CHCHCHCH])(chd)* + H*", "covered_by": "CO*, 9 in the cell, or 5.6 a nm²", "abbreviations": {"MeCp": "methylcyclopentadienyl, C6H7", "chd": "1,3-cyclohexadiene, C6H8"}, "face": "Ir(111)", "about": "Part of a network of reactions for the thermal atomic layer deposition of Ir on itself. The slab was cut from the crystal at rev-vdW-DF2's lattice (a = 3.859 Å), and is 11.1 Å thick, with its lowest 67% of atoms held. In rev-vdW-DF2's tests of this slab with Cl, CO and an adatom, a finer k-mesh than the energies' moved an energy of adsorption by up to 0.02 eV (1.0%), a wider cell (where the site was the same) by 0.05 eV (2.3%), and more held layers by 0.06 eV (2.9%), where the percentages are of those energies' mean size.", "method": "Plane-wave PAW DFT in our DFT code. rev-vdW-DF2 made the structures and vibrations, from starts that learned potentials proposed, and r²SCAN+rVV10, optB88-vdW and RPBE are single points on those structures. optB88-vdW is close kin to rev-vdW-DF2, so their agreement shows little. RPBE has no dispersion, so it binds large fragments too weakly, to the slab and to each other. A star marks what is adsorbed. Energies are electronic, with no zero-point energy unless they say so. PET-MAD ran with D3 dispersion. The slab is Ir150, with its lowest 100 atoms held, in a cell of 1.61 nm² by 32.5 Å, with a dipole correction. Its k-mesh is 2×2 shifted for structures and 3×3 shifted for energies, which are extrapolated from a Gaussian smearing of 0.2 eV. Each energy had a search for lower electronic states. rev-vdW-DF2's also tested for a magnet, and the other methods have spin only where it found one. In a bond or a structure the slab's atoms are marked (s) and the layer's (l), and z is from the slab's highest atom under the layer alone. Atoms count as bonded within 1.22 times the sum of their covalent radii plus 0.1 Å, and hollows of different stacking aren't told apart. Wavenumbers are with the slab held still, so by the reduced mass the stretch of a bond to one of its atoms is too low, by up to about half where that atom is much the lighter. The layer is held still too, so the stretch of a heavy atom's bond to one of its light atoms can be several times too low. The layer's copies are spectators, and whatever the equation names is added to them. Every structure has that same count, which stay whole on the slab but are arranged anew, and its energy is taken against the layer alone, as its own search arranged it, which needn't be the lowest way. What is added can squeeze the spectators into the rest of a small cell, which can cost more than on a wide face at this coverage. Only a metal atom that is added, bare or in a complex, may bond to spectators, and not if one of its ligands is their like. Any other bond to one counts as another species, and so as another step. Whether such a layer would form, or last at a process's temperature, isn't tested here. Each reactant and product is at its lowest found, in a cell of its own with the whole layer. But Ir(MeCp)(chd)* was sought by landing the free molecule, so a lower form may lie behind a barrier. A path may pass through such a form, and the values still count from the given one.", "the_layer_alone_in_rev-vdW-DF2": {"copies_by_their_bonds": {"C to 1 Ir": 9}}, "search": "The learned potential PET-MAD began 18 scans and 40 guesses with the bonds half made, tried tops in 80 further arrangements of the spectators, and refined the lowest. DFT tried 3 of its lowest paths, and a lower one may exist. Moves between sites, of the spectators too, are taken to be faster than the step.", "known_errors": ["Against 15 barriers of small molecules on Ru, Rh, Ir and NiAl, derived from measurements (three are those of functionals that match molecular beams, one of them RPBE), the mean absolute error was 0.41 eV (46% of the mean size) in rev-vdW-DF2, 0.50 (55%) in r²SCAN+rVV10, 0.35 (39%) in optB88-vdW and 0.16 (18%) in RPBE. On average rev-vdW-DF2 put the 7 from the gas 0.56 eV (77%) too low, the 5 splittings on the surface 0.29 eV (31%) too low and the 3 recombinations 0.28 eV (22%) too high. In rev-vdW-DF2, 29 differences between them of over 0.2 eV (0.87 on average) were 58% off, and 86% had the right sign. So rev-vdW-DF2 missed our pass mark (0.2 eV and 25%, with differences under 50% off and 85% right in sign). RPBE met it. Trends between faces are barely tested. No measured case had a halogen, a precursor or a large ligand, or was on Mo or a silicide.", "In all 26 whole reactions that were checked against tabulated enthalpies (of metal halides, carbonyls and RuO₄), all four methods put the way from the gaseous precursor to the film too far uphill, by a mean 1.6 to 1.9 eV a molecule (47% to 57% of the mean size). Their spread doesn't show this error, and how it's shared among the steps is unknown.", "That check is of clean faces. Among spectators only two values were checked, water's binding among O on Ru and CO's barrier to burning among O on Rh (with 0.44 of a layer, against the measured 0.5), and the mean absolute error was 0.18 eV (20% of the mean size) in rev-vdW-DF2, 0.33 (37%) in r²SCAN+rVV10, 0.18 (21%) in optB88-vdW and 0.27 (30%) in RPBE. These are too few for a pass.", "A lower arrangement may exist. A fragment that is no step's reactant has seldom had such a start.", "Of 161 random states and tops on covered faces, a search twice as long from another seed found one lower by over 0.1 eV for 29 (18%), by 1.12 eV at most, and only a higher one for 25. It found one for 1 of the 2 that had none.", "In 14 random cases with no spin in the narrower cells, VASP's r²SCAN+rVV10 gave the saddles' heights over their two ends within 0.008 eV of this program's on average (1.0% of their mean size), and 0.04 eV at worst."], "outcome": "The top is a saddle that was converged on DFT's forces, with a negative curvature along its mode. DFT relaxations from its two sides gave the structures before and after it. Those could stop at 0.05 eV/Å, so either may be a shelf and no true minimum.", "top_above_the_reactants_eV": {"covered": {"rev-vdW-DF2": 0.63, "r²SCAN+rVV10": 0.48, "optB88-vdW": 0.84, "RPBE": 1.12, "range": "0.64 eV, 83% of their mean size (0.36 eV without RPBE)"}, "clean": {"rev-vdW-DF2": 0.6, "r²SCAN+rVV10": 0.62, "optB88-vdW": 0.71, "RPBE": 0.58}}, "top_above_the_free_molecule_eV": {"covered": {"rev-vdW-DF2": -0.32, "r²SCAN+rVV10": -0.71, "optB88-vdW": -0.39, "RPBE": 1.86, "range": "2.57 eV, 313% of their mean size (0.39 eV without RPBE)", "signs": "differ, but only by RPBE's"}, "clean": {"rev-vdW-DF2": -0.58, "r²SCAN+rVV10": -0.95, "optB88-vdW": -0.55, "RPBE": 1.11}}, "rise_of_the_top_from_the_clean_face_eV": {"rev-vdW-DF2": 0.25, "r²SCAN+rVV10": 0.24, "optB88-vdW": 0.16, "RPBE": 0.75, "range": "0.59 eV, 169% of their mean size (0.09 eV without RPBE)", "signs": "agree"}, "rates": {"about": "By transition-state theory, at kT/h over the highest in free energy of the top and the two sides, with no tunnelling, diffusion or count of equivalent paths. Where two fragments meet, a constant is per site, and is to be multiplied by both coverages. The adsorbate's atoms vibrate harmonically on a rigid slab, with imaginary modes and those under 50 cm⁻¹ raised to that, which understates the entropy of what is loosely bound. They leave out the layer's own vibrations and the entropy of its arrangements. The products apart have no energy here, so no rise to them is counted.", "°C": [200, 300, 400], "forward": {"rev-vdW-DF2_zero_point_change_to_the_top_eV": -0.14, "rev-vdW-DF2_prefactor_over_the_top_at_300_°C_per_s": "1.2e+12", "log10_rate_constant_per_s": {"rev-vdW-DF2": [6.9, 7.8, 8.5], "r²SCAN+rVV10": [8.4, 9.1, 9.6], "optB88-vdW": [4.5, 5.9, 6.8], "RPBE": [1.6, 3.4, 4.8], "range": [6.8, 5.7, 4.8], "range_without_RPBE": [3.9, 3.2, 2.8]}}, "from_the_gas": {"about": "Of an ideal gas that is trapped at every collision, and then either leaves or takes this step, on 15 sites a nm². It assumes a free way to where the path begins, which may be a ready hole in the layer, so the real chance may be orders of magnitude lower.", "collisions_per_site_and_s_at_10_Pa": [4300.0, 3900.0, 3600.0], "log10_chance_per_collision_if_the_way_in_is_free": {"rev-vdW-DF2": [-1.2, -1.8, -2.2], "r²SCAN+rVV10": [0.0, 0.0, -0.1], "optB88-vdW": [-0.6, -1.2, -1.7], "RPBE": [-24.4, -21.0, -18.5], "range": [24.4, 21.0, 18.4], "range_without_RPBE": [1.2, 1.8, 2.1]}}}, "in_rev-vdW-DF2": {"apart": {"Ir(MeCp)(chd)*": "no bond to the slab", "H*": "H to 1 Ir"}, "along_the_path": {"before": {"eV_against_the_top_on_the_structures_mesh": -0.61, "parting_C2–H3_Å": 1.12, "bonded": "C to 1 Ir"}, "top": {"eV_against_the_top_on_the_structures_mesh": 0.0, "parting_C2–H3_Å": 1.46, "bonded": "C to 1 Ir (×2); H to 1 Ir"}, "after": {"eV_against_the_top_on_the_structures_mesh": -0.63, "parting_C2–H3_Å": 2.43, "bonded": "C to 1 Ir (×2); H to 3 Ir"}}, "at_the_top": {"bonds_to_the_slab_Å": {"C2–Ir(s)": [2.32], "H3–Ir(s)": [1.66], "C13–Ir(s)": [2.32]}, "own_bonds_Å": {"Ir1–C6": 2.25, "C2–C6": 1.48, "Ir1–C7": 2.22, "C6–C7": 1.43, "Ir1–C9": 2.19, "C7–C9": 1.45, "Ir1–C11": 2.25, "C9–C11": 1.43, "Ir1–C13": 2.42, "C6–C13": 1.48, "C11–C13": 1.46, "Ir1–C15": 2.12, "Ir1–C17": 2.15, "C15–C17": 1.44, "Ir1–C19": 2.17, "C17–C19": 1.43, "C19–C21": 1.52, "C21–C24": 1.54, "Ir1–C27": 2.12, "C15–C27": 1.45, "C24–C27": 1.51}, "bader_charge_e": 0.42, "bader_charges_e": {"Ir1": 0.5, "C2": -0.1, "C6": -0.08, "C7": -0.1, "C9": -0.09, "C11": -0.08, "C13": -0.14, "C15": -0.1, "C17": -0.1, "C19": -0.09, "C21": 0.06, "C24": 0.06, "C27": -0.06}, "work_function_eV": {"the_layer_alone": 6.1, "with_it": 4.74}, "wavenumbers_cm-1": "834i 29 33 46 62 67 78 111 125 132 173 213 231 293 311 334 368 378 414 438 479 513 539 564 583 613 642 769 783 786 809 823 835 838 842 860 868 892 901 902 940 990 993 1001 1006 1012 1038 1050 1054 1095 1126 1142 1168 1182 1211 1225 1239 1282 1299 1316 1337 1349 1380 1393 1397 1412 1432 1434 1450 1892 2913 2916 2926 2967 2987 3032 3039 3044 3046 3078 3100 3145 3147 3161", "to_the_nearest_spectators_Å": ["H8–O(l) 2.55", "H10–O(l) 2.57", "H12–O(l) 2.59"], "structure_Å": "Ir1 0.00 0.00 4.48; C2 1.00 -2.20 2.22; H3 0.29 -3.01 1.23; H4 2.04 -2.47 2.42; H5 0.36 -2.87 2.84; C6 0.68 -0.78 2.49; C7 1.60 0.22 2.94; H8 2.65 0.06 3.17; C9 0.86 1.46 3.10; H10 1.28 2.40 3.45; C11 -0.48 1.24 2.67; H12 -1.28 1.97 2.68; C13 -0.59 -0.11 2.14; H14 -1.55 -0.64 2.18; C15 -1.02 0.57 6.25; H16 -1.80 1.34 6.24; C17 -1.30 -0.81 5.98; H18 -2.31 -1.13 5.70; C19 -0.15 -1.65 5.89; H20 -0.31 -2.65 5.49; C21 0.97 -1.53 6.91; H22 1.86 -2.06 6.54; H23 0.67 -2.04 7.84; C24 1.30 -0.05 7.19; H25 1.19 0.20 8.26; H26 2.34 0.17 6.93; C27 0.39 0.86 6.38; H28 0.68 1.91 6.36; Ir(s) 0.94 -2.27 -0.10; Ir(s) -0.45 0.09 -0.17; O(l) 5.17 -0.23 2.98; O(l) 3.77 2.85 2.97; O(l) -0.54 4.44 2.97"}}, "notes": ["Ir(MeCp)(chd)* is bound differently on the clean face (C to 1 Ir), so the two faces' values are of unlike states.", "In RPBE the reactant lies above the free molecule at this structure, so barriers and rates from that state mean little there."], "doubts": ["The barrier to getting through the layer from the gas has no estimate here, and may be what limits this step.", "Some of these results are doubtful; see the notes after them."], "notes_on_the_results": {"doubts": ["Ir(MeCp)(chd)* has no bond to the surface, but a Bader charge of +0.40 e in rev-vdW-DF2. The energy of such a transfer of charge depends on the cell's area, and these functionals tend to overstate it."]}, "run_times": ["a search for a fragment's layers with the learned potential PET-MAD (212 atoms): 5,103 s on 16 vCPUs (AMD EPYC).", "anneals by molecular dynamics, and relaxations with a learned potential, and not DFT (168 atoms): 141 s on one shared H100.", "relaxations with a learned potential, and not DFT (168 atoms): 1 s on one shared H100.", "rev-vdW-DF2 relaxation of a slab in our DFT code, 4 runs (168 atoms): 200 to 463 s each on 16 vCPUs (AMD EPYC, Intel Xeon).", "a run of our DFT code that needed more memory, 3 runs (168 to 196 atoms): 270 to 475 s each on 16 vCPUs (AMD EPYC, Intel Xeon).", "rev-vdW-DF2 single point on a slab in our DFT code, with a search for lower electronic states, 3 runs (168 to 196 atoms): 722 to 1,582 s each on 32 vCPUs (AMD EPYC, Intel Xeon).", "a search for a fragment's poses with the learned potential PET-MAD (178 atoms): 1,003 s on 16 vCPUs (AMD EPYC).", "a search for a step's saddles with the learned potential PET-MAD, 2 runs (178 to 196 atoms): 1,035 to 3,058 s each on 16 vCPUs (AMD EPYC).", "a search for a fragment's poses among spectators with the learned potential PET-MAD (196 atoms): 1,370 s on 16 vCPUs (AMD EPYC).", "rev-vdW-DF2 search for a saddle and its ends in our DFT code, with the learned potential PET-MAD choosing the steps (196 atoms): 10,869 s on 16 vCPUs (Intel Xeon).", "r²SCAN+rVV10 single point on a slab in our DFT code, with a search for lower electronic states, 2 runs (168 to 196 atoms): 895 to 2,485 s each on 16 vCPUs (AMD EPYC, Intel Xeon).", "optB88-vdW single point on a slab in our DFT code, with a search for lower electronic states, 2 runs (168 to 196 atoms): 265 to 353 s each on 16 vCPUs (AMD EPYC, Intel Xeon).", "RPBE single point on a slab in our DFT code, with a search for lower electronic states, 2 runs (168 to 196 atoms): 244 to 622 s each on 16 vCPUs (AMD EPYC, Intel Xeon).", "rev-vdW-DF2 single point on a slab in our DFT code, with a search for lower electronic states (168 atoms): 229 s on 16 vCPUs (Intel Xeon).", "rev-vdW-DF2 force constants of an adsorbate by finite differences in our DFT code, 5 runs (196 atoms): 1,752 to 5,901 s each on 16 vCPUs (AMD EPYC, Intel Xeon)."]}